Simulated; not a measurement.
{"formula": "MgMnSnO4", "space_group": "Imma", "property": "relaxed structure and formation energy", "method": {"name": "r²SCAN+U (U = 1.7 eV on Mn)", "program": "dft", "known_error": "On oxides and halides with a U in our tests, it missed measured formation enthalpies by 0.03 eV per atom and volumes by 1% on average. Its competing phases and elements may have used any of our builds. Put on one zero, their energies agreed within 0.13 meV per atom in nine of ten, but about one magnetic run in fifty ended in another state."}, "notes": ["A learned potential took the relaxation's first steps, and DFT finished it. No distortion of lower symmetry was looked for, except any that an order of spins or orbitals brings, so the crystal may be unstable against one.", "The values with spin–orbit coupling rest on a further run, with no atom moved and the spins started along c. All the others leave it out.", "The hull is built from a list of measured and predicted phases of these elements, in the same method. Most of those were relaxed by a learned potential and then loosely by DFT, which in a few left the potential's cell as it was.", "The energies of the metals with a U, and of O₂, F₂ and Cl₂, each have a shift that is fitted to measured formation enthalpies.", "A label such as O1 counts that element's sites, in the structure's order.", "The formation energy is relative to hcp Mg, Mn's fitted energy, grey Sn and O₂'s fitted energy.", "Our list of phases has no other structure of this formula, so none was compared.", "In our tests on oxides of divalent Mn or Ni, the gap in r²SCAN with a U was mostly too narrow, by up to 1.8 eV.", "r²SCAN+U can choose the wrong magnetic order, or give one to a crystal that really has none."], "structure": {"cell": {"a": 6.129, "b": 6.282, "c": 8.732}, "sites": [["Mg", "4c", 0.25, 0.25, 0.25], ["Mn", "4e", 0, 0.25, 0.6386], ["Sn", "4a", 0, 0, 0], ["O", "8h", 0, 0.0236, 0.2323], ["O", "8i", 0.2277, 0.25, 0.0063]], "relaxed_in": "r²SCAN+U (U = 1.7 eV on Mn)", "before_relaxation": {"source": "a guess, made by putting other elements into another crystal's structure, and relaxing or resizing it with learned potentials", "space_group": "Imma", "cell": {"a": 6.122, "b": 6.271, "c": 8.722}, "sites": [["Mg", "4c", 0.25, 0.25, 0.25], ["Mn", "4e", 0, 0.25, 0.6376], ["Sn", "4a", 0, 0, 0], ["O", "8h", 0, 0.0225, 0.2334], ["O", "8i", 0.2291, 0.25, 0.007]]}}, "values": {"formation_energy_eV_per_atom": -2.31, "energy_above_hull_meV_per_atom": 0, "band_gap_eV": 1.99, "gap_is_direct": true, "least_direct_gap_eV": 1.99, "density_g_per_cm3": 5.17, "volume_Å3_per_atom": 12.01, "magnetic_order": "antiferromagnetic", "kind_of_order_is_decided_in_this_method": true, "net_moment_μB_per_formula_unit": 0.0, "formation_energy_with_spin_orbit_eV_per_atom": -2.306, "band_gap_with_spin_orbit_eV": 1.99, "dimensions_of_bonding": 3, "is_polar": false, "nearest_neighbours_Å": {"Sn–O": 2.03, "Mn–O": 2.06, "Mg–O": 2.1}, "neighbours": {"Mg": "6 O (4 at 2.10 and 2 at 2.13 Å) [MgO₆ octahedron, angles 83 to 97°]", "Mn": "4 O (2 at 2.06 and 2 at 2.09 Å) [MnO₄ tetrahedron, angles 106 to 113°]", "Sn": "6 O (2 at 2.03 and 4 at 2.10 Å) [SnO₆ octahedron, angles 83 to 97°]", "O1": "1 Sn at 2.03 Å, 1 Mn at 2.06 Å and 2 Mg at 2.10 Å", "O2": "1 Mn at 2.09 Å, 2 Sn at 2.10 Å and 1 Mg at 2.13 Å"}, "shortest_distances_of_other_pairs_Å": {"Mg–Mg": 3.06, "Mg–Sn": 3.1, "Sn–Sn": 3.14, "Mn–Sn": 3.53, "Mg–Mn": 3.63, "Mn–Mn": 3.63}, "lowest_mixture_of_other_formulas": [{"formula": "Mg2SnO4", "space_group": "P4_122", "share_of_atoms": 0.5, "formation_energy_eV_per_atom": -2.595, "structure_is_from": "Alexandria"}, {"formula": "Mn2SnO4", "space_group": "Imma", "share_of_atoms": 0.5, "formation_energy_eV_per_atom": -1.989, "structure_is_from": "the Materials Project"}], "energy_above_that_mixture_meV_per_atom": -18}, "notes_on_the_results": {"notes": ["Through its 6 O, Mg shares edges with 2 Mg and 4 Sn, and corners with 6 Mn. Through its 4 O, Mn shares corners with 6 Mg and 6 Sn. Through its 6 O, Sn shares edges with 4 Mg and 2 Sn, and corners with 6 Mn.", "The relaxed crystal is itself among the listed phases, one built by analogy with a form of MgZnSnO₄.", "Occupations of the d shells' natural orbitals, out of 1 for each spin, with U = 1.7 eV on Mn: Mn, majority 1.00 × 2, 0.99 × 3 and minority 0.07 × 3, 0.03 × 2.", "The band gap is direct, at Γ. The valence bands are as high at a point near k = (0.2, 0, 0), to within 0.01 eV. Here k is in the reciprocal axes of the conventional cell."]}, "run_times": {"relaxation_and_ground_state": ["The learned potential PET-OMat, first guess at the structure, which DFT may not use (14 atoms): 9 s on 4 vCPUs (AMD EPYC).", "r²SCAN+U single point, 11 runs (spin-polarised): from 9 s (14 atoms, 48 k-points, light settings) to 18 s (28 atoms, 24 k-points, light settings) on 4 vCPUs (AMD EPYC), summing to 2.6 min.", "r²SCAN+U single point, 3 runs (spin-polarised): from 10 s (28 atoms, 32 k-points, light settings) to 15 s (14 atoms, 6×6×6 k-mesh) on 16 vCPUs (AMD EPYC), summing to 36 s.", "r²SCAN+U relaxation (14 atoms, 4×4×4 k-mesh, spin-polarised, 5 steps): 12 s on 16 vCPUs (AMD EPYC).", "r²SCAN+U single point with band energies, 2 runs (14 atoms, 6×6×6 k-mesh, spin-polarised): 11 s (bands at 11 k-points) and 18 s (bands at 76 k-points) on 16 vCPUs (AMD EPYC).", "r²SCAN+U single point with band energies (14 atoms, 48 k-points, bands at 10 k-points, spin-polarised): 22 s on 4 vCPUs (AMD EPYC).", "r²SCAN+U+SOC single point with band energies (14 atoms, 48 k-points, bands at 10 k-points): 13 s on 16 vCPUs (AMD EPYC).", "Together these used 37 vCPU-minutes."]}}